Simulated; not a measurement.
{"molecule": "WF6(thf)", "what": "How hexafluoro(tetrahydrofuran)tungsten ionises, takes up an electron and breaks into ions, in the gas", "formula": "C4H8F6OW", "ligands": {"thf": "tetrahydrofuran"}, "about": "Each species is calculated as one molecule in vacuum, in its lowest form found. Molecules are chosen to fill series, and some have never been made.", "series": ["The ions of WF6L (L neutral), in the gas", "Ions by the loss of F from WF6L (L neutral), in the gas", "Ions by the loss of L from WF6L (L neutral), in the gas"], "method": {"program": "PySCF 2.15.1, with density fitting. Our own code converges most of its orbitals, by direct minimisation, moves the atoms, and does some of its sums in a faster order.", "structures": "Relaxed in ωB97X-D3(BJ) and def2-TZVP (def2-SVP on C and H past 12 atoms), with core potentials beyond Kr, and with diffuse s and p functions for an anion. Differences of its forces gave the harmonic vibrations. Hirshfeld's charges and spins rest on spherical, spin-restricted Hartree–Fock atoms in their ground configurations, with fractional fillings.", "search": "A neutral's shapes, conformers and spins were searched with the learned potential OrbMol-v2, and then with DFT. Each ion was relaxed in its likely spins, first in def2-SVP, from the neutral's structure, from forms that the potential proposed and, with up to 8 atoms, from stretched and bent ones. It's the lowest form that any start reached, even if its bonds changed. Other isomers weren't searched for, and may lie lower.", "energies": "Differences of single points on those structures, with all electrons and scalar relativity (X2C), in x2c-TZVPPall with diffuse s, p and d functions (on H, x2c-TZVPall with a diffuse s). Each electronic state is the lowest found in ωB97X-D3(BJ), and the other methods start from it. Open shells are unrestricted, and so is a singlet where that was found to lower it. The main method is ωB97M-V, whose VV10 term is added after convergence, and B2GP-PLYP is a double hybrid. Each species has the spin that is lowest in ωB97M-V, unless all three other functionals put another lower. PBE0, and r²SCAN more so, tend to spread a hole or an extra electron too widely, which makes such ions too stable. An anion counts only if it holds its electron, in ωB97M-V and at its own structure, since the energy of one that doesn't depends on the basis.", "shared_terms": "Every method's value includes the same spin–orbit shift, from two-component X2C with Boettger's screening, in a split-valence basis, with 30% exact and 70% non-collinear Slater exchange, whose spin part is scaled where a transition metal's spin would otherwise change. In tests that scaling itself lowered a state by up to 0.14 eV (2% of an ionisation energy), and which states had it isn't recorded. The shift can also miss much of a degenerate level's lowering, which matters most in small radicals of heavy metals. Adiabatic values and thresholds are for 0 K, with the same unscaled zero-point energies. Vertical ones have none. An affinity is positive where the anion lies below the neutral.", "neutrals_whose_search_was_refined_in_PBE0-D3(BJ)_in_dft": ["WF6(thf)", "WF6", "THF"]}, "checks_against_measurements": ["On 24 measured vertical ionisation energies of transition metals' compounds (d⁰ and d¹⁰ halides and oxides, metallocenes and two carbonyls), ωB97M-V is off by a mean of 0.22 eV (2.3%), which passes the limit of 5% that was set beforehand, as do its trends. It had no case like this one, so this counts as unchecked.", "On 23 measured adiabatic ionisation energies of transition metals' compounds (small oxides, carbonyls, Cp compounds and three monofluorides), ωB97M-V is off by a mean of 0.22 eV (2.9%), which passes the limit of 5% that was set beforehand, as do its trends. It had no case like this one, so this counts as unchecked.", "On 36 measured adiabatic electron affinities of transition metals' compounds (mostly oxides and carbonyls, with only two halides), ωB97M-V is off by a mean of 0.20 eV (9.8%), which passes the limit of 12% that was set beforehand, as do its trends. It had no case like this one, so this counts as unchecked.", "On 14 measured vertical detachment energies (two thirds of them of metal halides' closed-shell anions), ωB97M-V is off by a mean of 0.13 eV (2.7%), but that is too few to judge. It gave no value for 1 more. Its mean signed error is -2.0%, and its largest is 0.22 eV. Its differences between related molecules are 17% off, and 5 of the 5 that are clearly not zero have the right sign. The other methods' mean errors are PBE0-D3(BJ) 11.1% on 14, r²SCAN-D4 15.0% on 14, B2GP-PLYP-D3(BJ) 5.4% on 14, CCSD(T) 1.2% on 14.", "On 16 measured thresholds of dissociative ionisation (of halomethanes, three hydrides and three carbonyls), ωB97M-V is off by a mean of 0.25 eV (2.1%), which passes the limit of 3% that was set beforehand, as do its trends. It had no case like this one, so this counts as unchecked.", "Vertical affinities and the other thresholds have no check of their own."], "check_of_the_search": "120 of these molecules, of up to 25 atoms, were drawn at random and calculated again from other starts, with twice the search. Of 63 main-group ones, 59 kept their ionisation energies and adiabatic affinity within 0.05 eV (about 0.5% of an ionisation energy), and in 1 a value changed by over 0.2 eV or only one search found the ion. Of 57 with a transition metal, 54 kept their ionisation energies and adiabatic affinity within 0.05 eV (about 0.5% of an ionisation energy), and in none a value changed by over 0.2 eV or only one search found the ion.", "check_in_a_second_code": "Psi4 1.11 repeated ωB97M-V's single points for 56 small molecules drawn at random, from its own first guess and with no search for the electronic state. Of 99 adiabatic ionisation energies and affinities, 88 agree within 0.02 eV (about 0.2% of an ionisation energy, or 1% of an affinity), and 9 differ by over 0.1 eV. In 8 of those Psi4's total energies are the higher, as they would be if it stopped in a higher state. The median difference is 0.3 meV. ", "ionisation": {"vertical_ionisation_energy": {"eV": {"ωB97M-V": 11.02, "PBE0-D3(BJ)": 10.8, "r²SCAN-D4": 10.53, "B2GP-PLYP-D3(BJ)": 11.12}, "agreement": "They agree on its sign, and span 0.59 eV (5% of ωB97M-V's).", "of_which_eV": {"spin–orbit": 0.0}}, "adiabatic_ionisation_energy": {"the_ion_is": "loosely held pieces", "eV": {"ωB97M-V": 9.27, "PBE0-D3(BJ)": 8.99, "r²SCAN-D4": 8.93, "B2GP-PLYP-D3(BJ)": 9.33}, "agreement": "They agree on its sign, and span 0.40 eV (4% of ωB97M-V's).", "of_which_eV": {"zero-point": -0.16, "spin–orbit": 0.0}}, "the_ion's_relaxation_from_the_neutral's_structure_in_ωB97M-V_eV": -1.59, "the_orbital_that_is_emptied_in_ωB97M-V": {"percent_on": {"O 2p": 61, "H 1s": 21, "C 2p": 13}, "rms_radius_Å": 1.5, "without_that_electron_it_is_a": "doublet"}, "notes": ["WF6(thf)⁺ has 1 stretched or broken W–O bond (4.50 Å). Without the long bond, its pieces are WF6 (Hirshfeld charge +0.08) and C4H8O (Hirshfeld charge +0.92).", "A spectrum is unlikely to show the adiabatic value, since that form is so unlike the neutral, and a barrier may lie between them."]}, "attachment": {"vertical_electron_affinity": {"eV": {"ωB97M-V": 1.72, "PBE0-D3(BJ)": 1.52, "r²SCAN-D4": 1.19, "B2GP-PLYP-D3(BJ)": 1.53}, "agreement": "They agree on its sign, and span 0.53 eV (31% of ωB97M-V's).", "of_which_eV": {"spin–orbit": 0.03}}, "adiabatic_electron_affinity": {"the_ion_is": "loosely held pieces", "eV": {"ωB97M-V": 3.23, "PBE0-D3(BJ)": 3.08, "r²SCAN-D4": 2.71, "B2GP-PLYP-D3(BJ)": 3.06}, "agreement": "They agree on its sign, and span 0.52 eV (16% of ωB97M-V's).", "of_which_eV": {"zero-point": 0.15, "spin–orbit": 0.14}}, "anion's_vertical_detachment_energy": {"the_ion_is": "loosely held pieces", "eV": {"ωB97M-V": 4.04, "PBE0-D3(BJ)": 3.8, "r²SCAN-D4": 3.35, "B2GP-PLYP-D3(BJ)": 3.75}, "agreement": "They agree on its sign, and span 0.69 eV (17% of ωB97M-V's).", "of_which_eV": {"spin–orbit": 0.16}}, "the_ion's_relaxation_from_the_neutral's_structure_in_ωB97M-V_eV": -1.25, "the_extra_electron's_orbital_in_the_relaxed_anion_in_ωB97M-V": {"percent_on": {"W 5d": 65, "F 2p": 28, "beyond the free atoms' filled and partly filled shells": 7}, "rms_radius_Å": 1.3, "without_that_electron_it_is_a": "singlet"}, "notes": ["WF6(thf)⁻ has 1 stretched or broken W–O bond (5.45 Å). Without the long bond, its pieces are WF6 (Hirshfeld charge -0.87) and C4H8O (Hirshfeld charge -0.13).", "A spectrum is unlikely to show the adiabatic value, since that form is so unlike the neutral, and a barrier may lie between them.", "In the search's def2-SVP, the lowest form with the neutral's bonds is a doublet 0.7 eV higher, which may not be a minimum."]}, "breaking": {"a_threshold_is": "The least energy that an electron has to bring, for two parts at rest in their lowest forms. An ion can appear later than that, since no barrier or rate of breaking is calculated, and attachment happens only at the molecule's resonances, which aren't calculated either. A negative threshold means that the step gives out energy. To break a bond into neutrals or an ion pair, an electron usually has to excite the molecule first, which can take several eV more than the energy given. Only the breaks that are listed were calculated, and another, such as one within a ligand or the loss of H2 or HX, may need less.", "breaks": [{"parts": [{"species": "WF5(thf)", "name": "pentafluoro(tetrahydrofuran)tungsten", "spins": {"WF5(thf)": "doublet", "WF5(thf)⁺": "singlet", "WF5(thf)⁻": "triplet"}, "in_ωB97M-V_eV": {"adiabatic ionisation energy": 7.78, "adiabatic electron affinity": 1.65}}, {"species": "F", "name": "fluorine atom", "spins": {"F": "doublet", "F⁺": "triplet", "F⁻": "singlet"}, "in_ωB97M-V_eV": {"adiabatic ionisation energy": 17.43, "adiabatic electron affinity": 3.34}}], "thresholds": [{"bond dissociation energy at 0 K": "WF6(thf) → WF5(thf) + F", "eV": {"ωB97M-V": 3.68, "PBE0-D3(BJ)": 3.7, "r²SCAN-D4": 4.17, "B2GP-PLYP-D3(BJ)": 3.74}, "agreement": "They agree on its sign, and span 0.49 eV (13% of ωB97M-V's).", "of_which_eV": {"zero-point": -0.13, "spin–orbit": -0.08}}, {"dissociative ionisation": "e⁻ + WF6(thf) → WF5(thf)⁺ + F + 2 e⁻", "eV": {"ωB97M-V": 11.46, "PBE0-D3(BJ)": 11.28, "r²SCAN-D4": 11.43, "B2GP-PLYP-D3(BJ)": 11.29}, "agreement": "They agree on its sign, and span 0.18 eV (2% of ωB97M-V's).", "of_which_eV": {"zero-point": -0.08, "spin–orbit": -0.02}, "dissociation_energy_of_WF6(thf)⁺_into_these_in_ωB97M-V_eV": 2.19}, {"dissociative ionisation": "e⁻ + WF6(thf) → WF5(thf) + F⁺ + 2 e⁻", "eV": {"ωB97M-V": 21.11, "PBE0-D3(BJ)": 21.13, "r²SCAN-D4": 21.7, "B2GP-PLYP-D3(BJ)": 21.1}, "agreement": "They agree on its sign, and span 0.60 eV (3% of ωB97M-V's).", "of_which_eV": {"zero-point": -0.13, "spin–orbit": -0.08}, "dissociation_energy_of_WF6(thf)⁺_into_these_in_ωB97M-V_eV": 11.84}, {"dissociative attachment": "e⁻ + WF6(thf) → WF5(thf)⁻ + F", "eV": {"ωB97M-V": 2.03, "PBE0-D3(BJ)": 2.27, "r²SCAN-D4": 2.95, "B2GP-PLYP-D3(BJ)": 2.23}, "agreement": "They agree on its sign, and span 0.92 eV (45% of ωB97M-V's).", "of_which_eV": {"zero-point": -0.16, "spin–orbit": -0.11}, "dissociation_energy_of_WF6(thf)⁻_into_these_in_ωB97M-V_eV": 5.25}, {"dissociative attachment": "e⁻ + WF6(thf) → WF5(thf) + F⁻", "eV": {"ωB97M-V": 0.34, "PBE0-D3(BJ)": 0.48, "r²SCAN-D4": 0.88, "B2GP-PLYP-D3(BJ)": 0.38}, "agreement": "They agree on its sign, and span 0.54 eV (159% of ωB97M-V's).", "of_which_eV": {"zero-point": -0.13, "spin–orbit": -0.08}, "dissociation_energy_of_WF6(thf)⁻_into_these_in_ωB97M-V_eV": 3.57}, {"ion pair": "e⁻ + WF6(thf) → WF5(thf)⁺ + F⁻ + e⁻", "eV": {"ωB97M-V": 8.12, "PBE0-D3(BJ)": 8.06, "r²SCAN-D4": 8.14, "B2GP-PLYP-D3(BJ)": 7.94}, "agreement": "They agree on its sign, and span 0.20 eV (2% of ωB97M-V's).", "of_which_eV": {"zero-point": -0.08, "spin–orbit": -0.01}}]}, {"parts": [{"species": "WF6", "name": "tungsten hexafluoride", "spins": {"WF6": "singlet", "WF6⁺": "doublet", "WF6⁻": "doublet"}, "in_ωB97M-V_eV": {"adiabatic ionisation energy": 13.79, "adiabatic electron affinity": 3.2}}, {"species": "THF", "name": "tetrahydrofuran", "spins": {"THF": "singlet", "THF⁺": "doublet"}, "in_ωB97M-V_eV": {"adiabatic ionisation energy": 9.22}, "notes": ["No form of THF⁻ was found that holds its electron and lies less than 1 eV above THF, in ωB97X-D3(BJ) and without zero-point energy."]}], "thresholds": [{"bond dissociation energy at 0 K": "WF6(thf) → WF6 + THF", "eV": {"ωB97M-V": 0.28, "PBE0-D3(BJ)": 0.17, "r²SCAN-D4": 0.25, "B2GP-PLYP-D3(BJ)": 0.26}, "agreement": "They agree on its sign, and span 0.11 eV (39% of ωB97M-V's).", "of_which_eV": {"zero-point": -0.1, "spin–orbit": -0.02}}, {"dissociative ionisation": "e⁻ + WF6(thf) → WF6⁺ + THF + 2 e⁻", "eV": {"ωB97M-V": 14.07, "PBE0-D3(BJ)": 13.87, "r²SCAN-D4": 13.99, "B2GP-PLYP-D3(BJ)": 14.06}, "agreement": "They agree on its sign, and span 0.20 eV (1% of ωB97M-V's).", "of_which_eV": {"zero-point": -0.12, "spin–orbit": -0.05}, "dissociation_energy_of_WF6(thf)⁺_into_these_in_ωB97M-V_eV": 4.8}, {"dissociative ionisation": "e⁻ + WF6(thf) → WF6 + THF⁺ + 2 e⁻", "eV": {"ωB97M-V": 9.51, "PBE0-D3(BJ)": 9.23, "r²SCAN-D4": 9.16, "B2GP-PLYP-D3(BJ)": 9.59}, "agreement": "They agree on its sign, and span 0.43 eV (5% of ωB97M-V's).", "of_which_eV": {"zero-point": -0.19, "spin–orbit": -0.02}, "dissociation_energy_of_WF6(thf)⁺_into_these_in_ωB97M-V_eV": 0.24}, {"dissociative attachment": "e⁻ + WF6(thf) → WF6⁻ + THF", "eV": {"ωB97M-V": -2.92, "PBE0-D3(BJ)": -2.8, "r²SCAN-D4": -2.42, "B2GP-PLYP-D3(BJ)": -2.76}, "agreement": "They agree on its sign, and span 0.50 eV (17% of ωB97M-V's).", "of_which_eV": {"zero-point": -0.19, "spin–orbit": -0.14}, "dissociation_energy_of_WF6(thf)⁻_into_these_in_ωB97M-V_eV": 0.31}, {"ion pair": "e⁻ + WF6(thf) → WF6⁻ + THF⁺ + e⁻", "eV": {"ωB97M-V": 6.3, "PBE0-D3(BJ)": 6.26, "r²SCAN-D4": 6.5, "B2GP-PLYP-D3(BJ)": 6.56}, "agreement": "They agree on its sign, and span 0.30 eV (5% of ωB97M-V's).", "of_which_eV": {"zero-point": -0.29, "spin–orbit": -0.14}}]}], "notes": ["In ωB97M-V the lowest dissociative ionisation here is e⁻ + WF6(thf) → WF6 + THF⁺ + 2 e⁻, at 9.51 eV. It's the lowest in the other methods too.", "In ωB97M-V the lowest dissociative attachment here is e⁻ + WF6(thf) → WF6⁻ + THF, at -2.92 eV. It's the lowest in the other methods too."]}, "structures": [{"species": "WF6(thf)", "spin": "singlet", "in_ωB97X-D3(BJ)": {"parts": [{"part": "W", "count": 1, "Hirshfeld_charge_e": 0.93}, {"part": "F", "count": 6, "distances_Å": {"W–F": 1.863}, "Hirshfeld_charge_e": -0.2}, {"part": "thf", "count": 1, "distances_Å": {"W–O": 2.249}, "Hirshfeld_charge_e": 0.26}], "angles_degrees": {"F–W–F": [76, 79, 80, 81, 91, 127, 129, 148, 149], "F–W–O": [74, 75, 142]}, "zero_point_energy_eV": 3.702, "atoms_Å": "W 0.000 0.000 0.000; F -0.945 -0.029 1.606; F -0.344 1.822 -0.197; F 0.956 -1.333 0.886; F 0.021 -1.331 -1.294; F -1.742 -0.044 -0.640; F 1.522 0.489 -0.957; C 3.241 1.821 2.586; C 2.001 2.350 3.312; C 0.920 2.220 2.250; O 1.323 1.053 1.483; C 2.681 0.644 1.801; H 4.047 1.512 3.267; H 3.642 2.584 1.901; H 1.763 1.717 4.182; H 2.109 3.387 3.661; H -0.087 2.031 2.643; H 0.892 3.080 1.565; H 2.625 -0.276 2.401; H 3.198 0.436 0.856"}}, {"species": "WF6(thf)⁺", "spin": "doublet", "⟨S²⟩_in_ωB97M-V": 0.75, "starts_relaxed": {"by the learned potential": 22, "by DFT": 3}, "in_ωB97X-D3(BJ)": {"parts": [{"part": "W", "count": 1, "Hirshfeld_charge_e": 1.01, "Hirshfeld_spin": 0.0}, {"part": "F", "count": 1, "distances_Å": {"W–F": 1.84}, "Hirshfeld_charge_e": -0.16, "Hirshfeld_spin": 0.0}, {"part": "F", "count": 1, "distances_Å": {"W–F": 1.869}, "Hirshfeld_charge_e": -0.2, "Hirshfeld_spin": 0.0}, {"part": "F", "count": 1, "distances_Å": {"W–F": 1.858}, "Hirshfeld_charge_e": -0.18, "Hirshfeld_spin": 0.0}, {"part": "F", "count": 3, "distances_Å": {"W–F": 1.812}, "Hirshfeld_charge_e": -0.12, "Hirshfeld_spin": 0.0}, {"part": "thf", "count": 1, "distances_Å": {"W–O": 4.502}, "Hirshfeld_charge_e": 0.92, "Hirshfeld_spin": 1.0}], "angles_degrees": {"F–W–F": [86, 87, 88, 89, 90, 91, 92, 93, 176], "F–W–O": [27, 59, 83, 93, 117, 150]}, "zero_point_energy_eV": 3.543, "atoms_Å": "W 0.000 0.000 0.000; F -0.425 0.646 1.669; F 0.914 1.604 -0.290; F 1.597 -0.624 0.714; F -0.810 -1.579 0.365; F -1.510 0.735 -0.691; F 0.530 -0.571 -1.646; C 3.392 2.069 2.694; C 2.241 3.037 2.378; C 2.690 3.673 1.072; O 3.552 2.733 0.433; C 3.871 1.663 1.309; H 3.073 1.199 3.282; H 4.208 2.571 3.239; H 1.291 2.502 2.226; H 2.086 3.789 3.162; H 1.935 3.959 0.318; H 3.354 4.561 1.198; H 3.300 0.807 0.870; H 4.937 1.425 1.139"}}, {"species": "WF6(thf)⁻", "spin": "doublet", "⟨S²⟩_in_ωB97M-V": 0.75, "starts_relaxed": {"by the learned potential": 22, "by DFT": 3}, "in_ωB97X-D3(BJ)": {"parts": [{"part": "W", "count": 1, "Hirshfeld_charge_e": 0.7, "Hirshfeld_spin": 0.78}, {"part": "F", "count": 2, "distances_Å": {"W–F": 1.884}, "Hirshfeld_charge_e": -0.25, "Hirshfeld_spin": 0.02}, {"part": "F", "count": 1, "distances_Å": {"W–F": 1.927}, "Hirshfeld_charge_e": -0.26, "Hirshfeld_spin": 0.05}, {"part": "F", "count": 1, "distances_Å": {"W–F": 1.917}, "Hirshfeld_charge_e": -0.29, "Hirshfeld_spin": 0.06}, {"part": "F", "count": 2, "distances_Å": {"W–F": 1.897}, "Hirshfeld_charge_e": -0.27, "Hirshfeld_spin": 0.04}, {"part": "thf", "count": 1, "distances_Å": {"W–O": 5.454}, "Hirshfeld_charge_e": -0.13, "Hirshfeld_spin": 0.0}], "angles_degrees": {"F–W–F": [87, 89, 90, 91, 93, 179, 180], "F–W–O": [28, 66, 73, 106, 114, 151]}, "zero_point_energy_eV": 3.552, "atoms_Å": "W 0.000 0.000 0.000; F -0.275 -1.314 1.322; F -1.591 0.913 0.589; F 1.596 -0.878 -0.595; F 0.264 1.332 -1.316; F -1.028 -1.089 -1.164; F 1.020 1.104 1.168; C -0.565 4.148 0.633; C -1.707 4.028 -0.402; C -2.972 3.919 0.468; O -2.620 4.455 1.743; C -1.290 3.990 1.976; H -0.083 5.137 0.571; H 0.207 3.379 0.498; H -1.749 4.918 -1.050; H -1.582 3.143 -1.040; H -3.829 4.498 0.087; H -3.269 2.861 0.577; H -0.862 4.592 2.792; H -1.307 2.928 2.278"}}], "run_times": ["ωB97X-D3(BJ) relaxations of a neutral species, with its vibrations, and its single points in four functionals and with spin–orbit coupling, and its ions at that structure, its Hartree–Fock orbitals and its dipole in small fields, in PySCF, 2 runs (19 to 20 atoms): 1,760 to 3,656 s each on 16 vCPUs (AMD EPYC, Intel Xeon).", "search over the ions' shapes, conformers and spins, with the learned potential OrbMol-v2, 4 runs (7 to 20 atoms): 30 to 164 s each on 4 vCPUs (AMD EPYC).", "ωB97X-D3(BJ) relaxations of a cation, with its vibrations, and its single points in four functionals and with spin–orbit coupling, in PySCF, 2 runs (19 to 20 atoms): 1,139 to 3,056 s each on 16 vCPUs (AMD EPYC).", "ωB97X-D3(BJ) relaxations of an anion, with its vibrations, and its single points in four functionals and with spin–orbit coupling, in PySCF, 2 runs (19 to 20 atoms): 2,737 to 3,282 s each on 16 vCPUs (AMD EPYC, Intel Xeon).", "search over shapes, conformers and spins, with the learned potential OrbMol-v2 (19 atoms): 80 s on 4 vCPUs (AMD EPYC).", "ωB97X-D3(BJ) relaxations of a neutral species, with its vibrations, and its single points in four functionals and with spin–orbit coupling, and its ions at that structure, its Hartree–Fock orbitals and its dipole in small fields, in PySCF, 2 runs (1 to 13 atoms): 14 to 278 s each on 4 vCPUs (AMD EPYC).", "ωB97X-D3(BJ) relaxations of a cation, with its vibrations, and its single points in four functionals and with spin–orbit coupling, in PySCF, 2 runs (1 to 13 atoms): 10 to 252 s each on 4 vCPUs (AMD EPYC).", "ωB97X-D3(BJ) relaxations of an anion, with its vibrations, and its single points in four functionals and with spin–orbit coupling, in PySCF (1 atoms): 13 s on 4 vCPUs (AMD EPYC).", "ωB97X-D3(BJ) relaxations of a neutral species, with its vibrations, and its single points in four functionals and with spin–orbit coupling, and its ions at that structure, its Hartree–Fock orbitals and its dipole in small fields, in PySCF (7 atoms): 1,383 s on 8 vCPUs (AMD EPYC).", "ωB97X-D3(BJ) relaxations of a cation, with its vibrations, and its single points in four functionals and with spin–orbit coupling, in PySCF (7 atoms): 880 s on 8 vCPUs (AMD EPYC).", "ωB97X-D3(BJ) relaxations of an anion, with its vibrations, and its single points in four functionals and with spin–orbit coupling, in PySCF (7 atoms): 1,202 s on 8 vCPUs (AMD EPYC).", "ωB97X-D3(BJ) relaxations of an anion, in PySCF (13 atoms): 40 s on 4 vCPUs (Intel Xeon)."]}